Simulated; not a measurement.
{"material": "amorphous Ge₂Y₂O₇ on Si", "family": "amorphous insulators on silicon, germanium and other cubic channels", "design": {"channel": "Si", "host": "Ge", "guest": "Y", "share": 0.5, "nitrogen": 0}, "what": "band alignment of amorphous Ge₂Y₂O₇ and Si(001), as the mean of 10 stacks", "method": "A stack is periodic, with two abrupt interfaces on Si(001), and has no native oxide, interlayer, hydrogen or fixed charge. The insulator has just enough extra anions to take the electrons of the faces' cut bonds. The insulator was melted and quenched between the faces by the learned potential PET-MAD, with every mass set to 25 u, under restraints that keep the channel whole, its back bonds free of anions, the anions apart and the film unpolarised. Then r²SCAN relaxed it for up to about eight steps at one k-point, with the channel's inner planes held, and lined up the two sides by the potentials at their atoms. The insulator's edges are medians over 6 cells of the glass alone, which PET-MAD quenched and r²SCAN relaxed. They are from PBE0 with 1/ε∞ of exact exchange, in one snapshot of PET-MAD's zero-point and 300 K vibrations. The channel's edges are HSE06's at r²SCAN's lattice, with the valence edge raised as spin–orbit coupling raises r²SCAN's. The code is our DFT code, but for the channel's lattice and spin–orbit shift and the glass's ε∞, which are VASP's. The optical permittivity is from r²SCAN in VASP.", "check_against_measurements": {"summary": "This method failed its check, against internal photoemission from one group on 12 channels and photoemission from seven groups on silicon. Between channels, a change in the insulator's conduction edge over the channel's valence edge was 0.68 eV off (root mean square), where 0.5 was allowed and predicting no change gives 0.70. A change of insulator was 0.69 eV off for electrons, against 0.64, and 0.87 for holes, against 0.92. Without silica, both were about twice as far off as predicting no change. Against internal photoemission, the conduction edges of insulators other than silica lay 0.5 eV too low on silicon, on average, and 0.5 eV too high on germanium. Barriers for holes were 0.7 eV too high on average, and Al₂O₃'s and HfO₂'s on silicon 0.9 to 2.3 eV too high. Nine of the alloy channels weren't compared, SiGe among them. The channel's gap, which the barrier for electrons subtracts, is unchecked, as are the density, the permittivity and the bonds.", "properties": {}}, "caveats": ["The potential feels no long-range field, and it sets where the ions near the interface end up, and so the interface's dipole. Melting eight pairs again in r²SCAN moved their mean barriers by up to 0.7 eV, and the standard errors leave that out.", "A stack has a gap if r²SCAN gives it over 0.3 eV at its one k-point. The others are averaged in, and the mean is unsound if they are the majority.", "By our own rule, a cell is partly crystallised if its cations' strongest Bragg peak is over half a perfect crystal's. Glassy ones have 0.15 to 0.4 of it, and some lie between.", "The hybrid's gaps of these glasses can miss those of real films by about 2 eV either way. Silica's is 9.9 eV against a measured 8.9 (Afanas'ev and Stesmans, 2000)."], "against_photoemission": "This very pair wasn't compared. In the check's Y₂O₃ on Si, the insulator's conduction edge over the channel's valence edge is 0.13 eV below the median of 2 series of measurements (whose values span 0.4 eV), and the barrier for holes is 0.14 eV below the median of 2 series of measurements (whose values span 0.8 eV). This design may miss by another amount.", "percent_of_stacks_with_a_gap": 40.0, "channel_gap_ev": 1.117, "values": {"electron_barrier_ev": null, "hole_barrier_ev": null, "insulator_gap_ev": 6.034, "density_g_cm3": 4.584, "optical_permittivity": 3.28}, "standard_errors_of_sampling": {"electron_barrier_ev": 0.176, "hole_barrier_ev": 0.178, "insulator_gap_ev": 0.123, "density_g_cm3": 0.075, "optical_permittivity": 0.045}, "standard_deviation_between_stacks_ev": 0.523, "with_the_glass_edges_from": {"r2scan": {"electron_barrier_ev": null, "hole_barrier_ev": null}, "hse06": {"electron_barrier_ev": null, "hole_barrier_ev": null}, "dielectric_dependent_pbe0_at_rest": {"electron_barrier_ev": null, "hole_barrier_ev": null}}, "partly_crystallised_but_counted_with_the_rest": {"stacks": "0 of 10", "cells_of_the_glass": "0 of 6"}, "definitions": "The barrier for holes is the channel's valence edge less the insulator's, and that for electrons is the insulator's conduction edge less the channel's. By our own rule, the glass's valence edge passes over one filled level for every 20 anions, which in oxides usually puts it 0.2 to 0.7 eV under the highest, and with nitrogen can put it further. Its conduction edge passes over up to as many empty levels that are spread over fewer than ten atoms.", "notes_on_the_results": {"why_null": "Most of this design's stacks have no gap, so charge can cross their interfaces and pin the line-up. The mean barriers are left null, as are those of each stack with no gap."}, "run_times": ["r²SCAN and HSE06 on the channel's crystal in our DFT code (8 atoms): 26 s on 16 vCPUs (Intel Xeon).", "melt, quench and vibrations of the glass with PET-MAD, 6 runs (110 atoms): 1,279 to 2,156 s each on 4 vCPUs (AMD EPYC, Intel Xeon).", "r²SCAN relaxation of the glass in our DFT code, 6 runs (110 atoms): 194 to 451 s each on 16 vCPUs (AMD EPYC, Intel Xeon).", "levels of the glass in our DFT code, once with HSE06 and twice with dielectric-dependent PBE0, 6 runs (110 atoms): 304 to 824 s each on 16 vCPUs (AMD EPYC, Intel Xeon).", "melt and quench of the insulator on the channel with PET-MAD, 10 runs (225 atoms): 1,049 to 1,300 s each on 16 vCPUs (AMD EPYC).", "r²SCAN relaxation of the stack in our DFT code, 10 runs (225 atoms): 110 to 532 s each on 16 vCPUs (AMD EPYC, Intel Xeon)."]}